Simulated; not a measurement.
{"material": "amorphous SiO₂/largely crystalline HfO₂ with an oxide layer of 75% Ge and 25% Gd", "family": "dipole layers between amorphous silica and largely crystalline hafnia", "design": {"dopant": "Gd", "codopant": "Ge", "share": 75}, "added_cations_1e14_per_cm2": {"Gd": 1.81, "Ge": 5.44}, "method": "Learned potentials made this structure. NEP89 quenched the two films, and PET-MAD relaxed them, and then, with every mass set to 25 u, melted the middle of the stack at 5000 K, held it at 3200 K for 4.5 ps, cooled it to 1400 K in 9 ps and then to 100 K, and relaxed it. r²SCAN in VASP at 420 eV (PAW, Γ point, dipole correction) then relaxed it for up to 12 steps, towards 0.12 eV/Å. Atoms tagged 0 stayed where the potentials put them, and those tagged 2 moved as one body. A threshold shift is the vacuum step of a blank, which is the same stack with a layer of HfO₂, less this stack's. The learned potential is poor for open 4f shells, so it melted Y in place of Gd, and only the DFT relaxation tells the two apart. There Gd is trivalent, with its 4f electrons held in the core, so their levels are left out of the gap. Our DFT code has no PAW file of Eu, Gd or Yb with 4f in the core, so VASP calculated these cells. The undoped ones are our DFT code's.", "check_against_measurements": "This method missed its check: for six elements, differences between mean shifts were 0.32 V off, where 0.25 was allowed and predicting no change gives 0.44. That supports a large change's direction, and not its size. The other quantities are unchecked. Measured with Gd alone, in other stacks: about −0.35 V from a cap of unknown dose, though +0.11 V without the gate's silicon overlayer (Caraveo-Frescas et al., Applied Physics Letters, 2012). No measured shift was compared for Ge.", "limits": "There is no silicon channel, gate metal or fixed charge, and the layer was put at the interface by hand. The potentials have no explicit long-range electrostatics. PET-MAD's energies favour large dipoles more than r²SCAN's do, so it probably exaggerates differences between layers. The slab's free faces can set its gap. The melt's height is fixed by an assumed volume for each oxide, which the added thickness mostly repeats.", "note": "This is one small glass. Its step scatters from glass to glass by 0.6 to 1.2 V, depending on the layer, so only the mean of many is a prediction. A state's shares are of its weight inside VASP's PAW spheres, and another division would give other shares.", "zero_of_the_shifts": "The blank only adds HfO₂ to HfO₂, which should shift nothing, yet its vacuum step lies 0.26 ± 0.05 V from that of the stack with no layer, for an unknown cause. So the zero of these shifts is unsure by about that much, and those from the blank were mostly more negative than the measured ones. This layer's mean shift is negative from the blank and positive from the stack with no layer, so the calculation doesn't show which way it moves a threshold.", "threshold_shift_of_all_cells_V": {"mean": -0.176, "standard_error": 0.08, "cells": 125, "mean_from_the_stack_with_no_layer": 0.092}, "r2SCAN": {"vacuum_step_hafnia_less_silica_eV": -0.725, "slab_gap_eV": 3.917, "highest_filled_state_shares": {"O": 0.95, "Si": 0.0, "Hf": 0.05, "Ge": 0.0, "Gd": 0.0}, "lowest_empty_state_shares": {"O": 0.43, "Si": 0.01, "Hf": 0.15, "Ge": 0.35, "Gd": 0.06}, "threshold_shift_V": -0.892, "largest_force_left_eV_per_angstrom": 0.118, "dopants": {"Gd": {"effective_coordination_number": 4.79, "oxygen_bond_angstrom": 2.277, "share_of_its_oxygens_on_Si": 0.11, "share_of_its_oxygens_on_Hf": 0.78}, "Ge": {"effective_coordination_number": 4.38, "oxygen_bond_angstrom": 1.802, "share_of_its_oxygens_on_Si": 0.25, "share_of_its_oxygens_on_Hf": 0.6}}, "Si_O_Si_bridges": 44, "oxygens_on_one_Si": 8, "O_O_bonds": 0}, "structure_from_the_learned_potentials": {"cell_angstrom": [10.5, 10.5, 29.0], "elements": "O O O O Si O Si O O O O O Si O O Si Si Si O Si Si O O O Si O Si O O Si O O O Si O O O O O Si Si O O Si O O O O O Si Si O O O O O O Si Si O Si O O O Si Si O O Si O O Si O O Hf Hf O O O O O O O O O Hf Hf O Hf O Hf Hf Hf Hf O O Hf O Hf O O O O O O O O Hf Hf O Hf Hf Hf O O O Hf O O O O O O Hf O Hf O O O O O O Hf Hf O O O Hf O O O O Hf Hf O O O Ge O Ge Ge Gd O Ge Ge O O O Gd Ge O O O O O O O", "tags": "10110000110111101011100100001110110111110001000101110100000011100101001011211212112221121211122221221211121222221122222121121111121221211112221211111111111111111111111", "positions_angstrom": [[3.485, 8.981, 9.274], [8.443, 6.073, 7.703], [6.778, 5.75, 11.823], [5.324, 0.073, 11.908], [9.724, 2.888, 8.185], [2.887, 0.908, 7.889], [4.263, 3.494, 6.857], [10.034, 6.24, 5.693], [0.825, 9.177, 10.003], [3.131, 1.262, 12.798], [4.219, 4.968, 6.19], [8.938, 6.022, 10.526], [3.476, 1.815, 9.104], [5.281, 7.168, 10.123], [7.208, 3.466, 14.826], [7.697, 0.242, 5.714], [2.172, 2.245, 11.915], [8.454, 5.959, 6.07], [7.02, 1.735, 10.887], [4.107, 4.199, 12.686], [5.428, 6.553, 11.625], [3.634, 6.554, 8.052], [2.22, 6.694, 5.887], [0.654, 1.989, 12.387], [1.938, 1.7, 6.803], [7.77, 4.581, 5.48], [6.352, 8.117, 5.974], [4.83, 7.526, 5.83], [7.523, 4.112, 9.396], [5.992, 0.556, 10.487], [8.52, 3.684, 11.71], [3.028, 2.708, 6.101], [8.918, 8.813, 8.887], [8.698, 5.263, 9.091], [8.655, 2.882, 6.997], [9.152, 2.063, 9.482], [5.323, 7.719, 12.753], [4.27, 5.458, 11.701], [2.42, 1.956, 10.334], [8.041, 2.87, 10.376], [7.491, 9.409, 8.357], [9.236, 10.458, 5.271], [0.541, 7.594, 7.788], [3.351, 5.692, 15.256], [6.641, 9.567, 5.242], [3.904, 3.24, 8.449], [10.012, 4.357, 8.819], [6.727, 9.866, 9.71], [6.643, 8.289, 7.557], [3.846, 7.362, 9.4], [8.311, 5.309, 11.89], [4.222, 9.865, 14.064], [7.672, 0.173, 7.348], [2.766, 9.423, 11.812], [0.144, 10.117, 7.556], [0.609, 8.67, 5.387], [5.844, 3.1, 6.686], [0.024, 8.908, 8.636], [0.727, 7.261, 6.188], [7.322, 1.73, 5.162], [2.318, 8.75, 10.424], [2.59, 3.726, 12.345], [2.571, 7.133, 10.441], [1.306, 0.767, 5.63], [0.179, 10.134, 5.925], [3.832, 10.351, 12.566], [0.671, 2.4, 7.603], [8.769, 5.696, 13.396], [3.73, 6.478, 6.454], [7.495, 7.1, 5.428], [4.824, 1.124, 9.585], [7.357, 3.101, 6.069], [9.808, 7.127, 18.176], [4.969, 2.356, 15.92], [7.42, 7.122, 23.41], [1.057, 3.658, 19.722], [9.574, 5.269, 16.285], [8.567, 1.872, 23.838], [7.514, 5.688, 18.874], [8.894, 3.624, 22.025], [7.287, 3.23, 17.866], [3.368, 7.26, 14.806], [3.317, 5.369, 23.835], [0.92, 3.62, 21.832], [0.881, 8.872, 23.79], [1.255, 0.199, 19.744], [8.983, 1.926, 18.465], [8.569, 8.87, 23.838], [6.288, 3.44, 19.682], [6.168, 3.624, 21.825], [3.558, 8.754, 18.628], [6.373, 0.086, 19.704], [0.919, 7.014, 19.713], [7.42, 3.622, 23.411], [3.323, 8.876, 23.834], [6.127, 8.874, 23.779], [4.759, 8.874, 22.304], [10.309, 5.363, 20.228], [10.011, 8.873, 22.316], [3.322, 1.873, 23.834], [4.86, 3.734, 18.277], [3.639, 3.622, 22.017], [7.567, 8.884, 19.956], [4.888, 7.157, 18.397], [10.281, 8.798, 20.145], [3.643, 7.123, 22.025], [4.317, 5.394, 16.534], [4.759, 1.874, 22.304], [7.423, 0.121, 23.411], [0.878, 1.874, 23.792], [10.01, 1.873, 22.317], [2.172, 3.621, 23.414], [9.098, 9.055, 18.469], [2.352, 7.116, 18.172], [8.892, 7.126, 22.019], [6.122, 5.373, 23.782], [2.172, 7.122, 23.415], [6.169, 7.121, 21.823], [0.922, 7.125, 21.831], [5.174, 5.351, 20.178], [3.642, 0.125, 22.018], [2.306, 5.336, 20.007], [2.594, 10.445, 18.091], [2.177, 0.122, 23.416], [10.25, 0.246, 18.425], [6.386, 7.195, 19.691], [9.974, 3.63, 14.513], [2.261, 1.966, 19.699], [5.044, 1.769, 19.945], [0.875, 5.377, 23.783], [4.98, 8.981, 20.181], [8.565, 5.375, 23.834], [4.756, 5.372, 22.306], [3.685, 5.473, 18.571], [6.126, 1.875, 23.778], [2.247, 8.851, 20.09], [10.254, 1.968, 20.224], [0.727, 3.874, 16.338], [7.27, 5.652, 16.036], [8.895, 0.122, 22.025], [0.921, 0.121, 21.835], [6.17, 0.122, 21.825], [5.961, 3.999, 16.487], [10.006, 5.376, 22.31], [9.334, 9.274, 16.356], [7.415, 7.954, 17.607], [5.849, 8.217, 15.63], [6.583, 9.406, 16.733], [5.19, 3.044, 12.608], [8.92, 0.278, 15.655], [8.52, 4.716, 14.864], [3.57, 1.899, 17.883], [7.11, 0.074, 15.406], [8.407, 6.226, 17.4], [4.744, 8.197, 14.331], [7.563, 1.813, 19.978], [4.184, 4.8, 14.19], [10.262, 3.486, 18.146], [5.967, 1.768, 14.11], [0.143, 2.04, 14.069], [9.538, 0.672, 14.042], [2.261, 3.84, 17.811], [1.844, 5.253, 15.475], [9.222, 1.786, 16.44], [7.655, 0.085, 18.023], [1.354, 2.195, 15.349], [5.258, 10.002, 17.81]]}, "structure_after_r2SCAN": {"cell_angstrom": [10.5, 10.5, 29.0], "elements": "O O O O Si O Si O O O O O Si O O Si Si Si O Si Si O O O Si O Si O O Si O O O Si O O O O O Si Si O O Si O O O O O Si Si O O O O O O Si Si O Si O O O Si Si O O Si O O Si O O Hf Hf O O O O O O O O O Hf Hf O Hf O Hf Hf Hf Hf O O Hf O Hf O O O O O O O O Hf Hf O Hf Hf Hf O O O Hf O O O O O O Hf O Hf O O O O O O Hf Hf O O O Hf O O O O Hf Hf O O O Ge O Ge Ge Gd O Ge Ge O O O Gd Ge O O O O O O O", "tags": "10110000110111101011100100001110110111110001000101110100000011100101001011211212112221121211122221221211121222221122222121121111121221211112221211111111111111111111111", "positions_angstrom": [[3.491, 8.959, 9.313], [8.443, 6.073, 7.703], [6.832, 5.772, 11.863], [5.306, 0.021, 11.892], [9.724, 2.888, 8.185], [2.887, 0.908, 7.889], [4.263, 3.494, 6.857], [10.034, 6.24, 5.693], [0.833, 9.145, 10.003], [3.115, 1.2, 12.796], [4.219, 4.968, 6.19], [8.951, 6.022, 10.517], [3.495, 1.808, 9.1], [5.3, 7.132, 10.11], [7.301, 3.38, 14.747], [7.697, 0.242, 5.714], [2.187, 2.2, 11.904], [8.454, 5.959, 6.07], [7.035, 1.702, 10.898], [4.154, 4.116, 12.631], [5.445, 6.492, 11.605], [3.634, 6.554, 8.052], [2.22, 6.694, 5.887], [0.658, 1.937, 12.325], [1.938, 1.7, 6.803], [7.77, 4.581, 5.48], [6.352, 8.117, 5.974], [4.83, 7.526, 5.83], [7.523, 4.101, 9.39], [5.989, 0.537, 10.494], [8.532, 3.674, 11.693], [3.028, 2.708, 6.101], [8.917, 8.81, 8.878], [8.696, 5.26, 9.091], [8.655, 2.882, 6.997], [9.147, 2.054, 9.471], [5.255, 7.655, 12.723], [4.344, 5.333, 11.595], [2.445, 1.917, 10.325], [8.036, 2.853, 10.375], [7.491, 9.409, 8.357], [9.236, 10.458, 5.271], [0.541, 7.594, 7.788], [3.42, 5.577, 15.216], [6.641, 9.567, 5.242], [3.904, 3.24, 8.449], [10.012, 4.357, 8.819], [6.725, 9.852, 9.709], [6.643, 8.289, 7.557], [3.856, 7.337, 9.414], [8.358, 5.304, 11.894], [4.238, 9.798, 14.076], [7.672, 0.173, 7.348], [2.756, 9.36, 11.846], [0.144, 10.117, 7.556], [0.609, 8.67, 5.387], [5.844, 3.1, 6.686], [0.024, 8.908, 8.636], [0.727, 7.261, 6.188], [7.322, 1.73, 5.162], [2.313, 8.704, 10.453], [2.617, 3.674, 12.341], [2.578, 7.089, 10.452], [1.306, 0.767, 5.63], [0.179, 10.134, 5.925], [3.828, 10.294, 12.589], [0.671, 2.4, 7.603], [8.874, 5.658, 13.384], [3.73, 6.478, 6.454], [7.495, 7.1, 5.428], [4.854, 1.134, 9.567], [7.357, 3.101, 6.069], [9.898, 6.986, 18.138], [5.104, 2.245, 15.843], [7.545, 6.957, 23.329], [1.159, 3.488, 19.652], [9.671, 5.129, 16.259], [8.693, 1.708, 23.757], [7.593, 5.551, 18.824], [9.019, 3.459, 21.944], [7.388, 3.095, 17.8], [3.367, 7.158, 14.807], [3.442, 5.204, 23.754], [1.045, 3.455, 21.751], [1.006, 8.707, 23.71], [1.344, 0.018, 19.676], [9.079, 1.775, 18.397], [8.694, 8.706, 23.757], [6.395, 3.296, 19.612], [6.294, 3.46, 21.744], [3.646, 8.591, 18.583], [6.486, -0.064, 19.654], [1.023, 6.849, 19.652], [7.545, 3.458, 23.33], [3.448, 8.711, 23.753], [6.252, 8.709, 23.698], [4.884, 8.71, 22.224], [10.419, 5.199, 20.148], [10.136, 8.708, 22.235], [3.448, 1.708, 23.753], [4.979, 3.609, 18.213], [3.764, 3.458, 21.936], [7.669, 8.731, 19.877], [4.972, 6.999, 18.361], [10.399, 8.646, 20.068], [3.769, 6.958, 21.944], [4.398, 5.254, 16.48], [4.884, 1.71, 22.224], [7.548, -0.044, 23.33], [1.004, 1.709, 23.712], [10.136, 1.709, 22.236], [2.298, 3.456, 23.334], [9.2, 8.904, 18.4], [2.445, 6.956, 18.127], [9.017, 6.961, 21.939], [6.248, 5.208, 23.701], [2.298, 6.958, 23.335], [6.295, 6.956, 21.742], [1.047, 6.96, 21.75], [5.278, 5.188, 20.116], [3.768, -0.04, 21.937], [2.406, 5.164, 19.938], [2.649, 10.255, 18.038], [2.303, -0.043, 23.336], [10.32, 0.093, 18.384], [6.472, 7.049, 19.643], [10.041, 3.519, 14.467], [2.346, 1.788, 19.639], [5.156, 1.618, 19.87], [1.0, 5.212, 23.702], [5.095, 8.825, 20.113], [8.69, 5.21, 23.754], [4.882, 5.207, 22.226], [3.78, 5.313, 18.518], [6.252, 1.71, 23.697], [2.358, 8.682, 20.043], [10.351, 1.82, 20.152], [0.814, 3.719, 16.294], [7.358, 5.534, 15.985], [9.021, -0.042, 21.944], [1.046, -0.043, 21.755], [6.296, -0.043, 21.744], [6.063, 3.878, 16.439], [10.132, 5.211, 22.23], [9.478, 9.111, 16.299], [7.51, 7.822, 17.532], [5.824, 8.095, 15.639], [6.647, 9.272, 16.7], [5.21, 2.936, 12.55], [9.009, 0.096, 15.587], [8.616, 4.627, 14.82], [3.688, 1.719, 17.842], [7.198, -0.119, 15.342], [8.495, 6.1, 17.359], [4.732, 8.115, 14.33], [7.661, 1.659, 19.895], [4.282, 4.766, 14.108], [10.361, 3.306, 18.078], [6.114, 1.657, 14.028], [0.176, 1.922, 14.019], [9.557, 0.561, 13.957], [2.348, 3.686, 17.756], [1.934, 5.073, 15.426], [9.289, 1.612, 16.381], [7.743, -0.076, 17.953], [1.404, 2.047, 15.285], [5.326, 9.892, 17.781]]}, "run_times": ["melt and quench of 2 cells with the learned potential PET-MAD, 64 runs (167 atoms): 2,115 to 6,260 s each on 4 vCPUs (AMD EPYC, Intel Xeon).", "r²SCAN relaxation in VASP, 127 runs (167 atoms): 898 to 16,058 s each on 16 vCPUs (AMD EPYC, Intel Xeon).", "HSE06 single point in VASP, 4 runs (167 atoms): 1,691 to 2,529 s each on 16 vCPUs (AMD EPYC).", "r²SCAN relaxation in VASP, with no result as it passed its time limit: 24,004 s on 16 vCPUs (AMD EPYC)."]}